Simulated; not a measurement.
{"film": "amorphous In–Zn oxide (In:Zn = 1:1)", "defect": "an oxygen vacancy", "method": "Plane-wave PAW DFT in VASP 6.6.1, with the potentials In_d, Ga_d_GW, Zn, O and H, at 450 eV, in a periodic amorphous cell of about 72 metal atoms, made self-consistent at the one k-point (¼, ¼, ¼). Each run begins with a rough one in PBEsol, which in a charged cell gives a BRMIX warning, as it starts from neutral atoms. Every run is a single point at a structure that r²SCAN relaxed in our DFT code, in a cell that a learned potential had quenched. A defect's structure is a minimum from a search about one site. It needn't be the lowest there, nor its charge the stable one. The cell has one defect for about 100 O, and a uniform background cancels any charge. Its O are matched to the perfect film's by the least movement, which also names any vacant site, and a distance from the defect is from the nearest of that site and its H. r²SCAN and LAK are meta-GGAs, and HSE06 is a screened hybrid. A shift is a core electron's binding energy, as XPS sees it, less its element's mean in the perfect cell. An initial-state shift has no hole, and is that of the depth of r²SCAN's 1s level, for the metals too. A shift with the hole comes from the cost in total energy of taking an electron from one atom's O 1s, In 3d, Ga 2p or Zn 2p shell and out of the cell, while the valence electrons relax, without spin, and the atoms and the other core electrons are held. That cost less the 1s level's depth is set against its mean over eight O, or two atoms of that metal, drawn at random from the perfect cell, and the difference is added to the initial-state shift. A defect's cell is aligned with the perfect one on the levels of the half of the atoms that lie furthest from the defect. The atoms described are any hydroxyl's O, the nearest metal to any H on metal and, where electrons are trapped, the nearby metal or pair of metals whose spheres gain most s electrons in r²SCAN. Beside an H, those must also match the metals that hold the electrons in our DFT code. If that leaves no O or no metal, the most changed one is added, which is that within 4 Å whose 1s level the defect moves most, up or down. In, Ga and Zn count as bonded to O within 2.65, 2.35 and 2.5 Å, and to H within 2.45, 2.2 and 2.25, and H to O within 1.3. Sites with no such form, which can be most of them, give no value. Two sites that lead to one form count once, and a quantity is over those that have it in all its methods.", "film's_making": "The film is modelled by 7 cubic, periodic and stoichiometric cells of 162 atoms, with no surface and no hydrogen of their own. A learned potential cooled each from a melt, at 10 K/ps from 1,900 to 700 K, at no pressure. 5 more of this film's cells were dropped for beginning to crystallise. r²SCAN relaxed the cells to zero pressure, though a cube keeps a shear stress of about 1 GPa, and aged them: it put a vacancy (neutral, and +2) or a proton at each O, or a hydride beside each metal atom, relaxed, undid that and relaxed again, and kept any form that was over 0.04 eV lower with no O–O or metal–metal bond. A wider search can still find lower ones. A sputtered or ALD film isn't made so, and its structure may differ.", "known_errors": "An initial-state shift can have the wrong sign beside a defect: in our first 450 or so defects, r²SCAN's hole added 0.4 to 1.0 eV at a hydroxyl, and took 0.3 to 1.0 eV from a metal with trapped electrons, 0.2 ± 0.1 from a hydride's metal and 0.1 ± 0.2 from an O beside a vacancy. Beside a charged defect that was alone, with no free carriers, the shifts would be roughly 0.2 eV higher for each positive charge and lower for each negative one, which can be 100% of them, and that isn't added. The few drawn atoms leave the zero of the shifts with a hole unsure by about 0.04 eV, or 8% of a shift of 0.5 eV. In five defects' cells, a cutoff of 600 eV or four k-points moved r²SCAN's shifts by at most 0.01 eV, or 2% of their mean size. Between gases, such shifts were within about 5% of those of PySCF with all electrons, though each metal had only two or three gases. No larger cell was tried, and no second code has repeated a film.", "lab_check": "Against hydroxyls' measured O 1s shifts in eight crystalline hydroxides and oxyhydroxides, r²SCAN's were 14% (0.16 eV) off on average, mostly too small, which passes our bar of 25%. LAK's and HSE06's were 12% off. In amorphous InGaZnO₄, ZnGa₂O₄ and ZnAl₂O₄, seven separations of O 1s from a metal's line, less the same in that metal's own oxide, were 92% (0.23 eV) off in r²SCAN, which misses that bar, though the sources themselves scatter by 0.1 to 0.3 eV. The shifts of metal–metal bonds in GaSe and InSe had the right sign and were 33% too small, but are too few for a test. No shift at a vacancy or a hydride was checked.", "summary_of": "XPS shifts", "density_g/cm³": 6.32, "cells": 7, "the In 3d shift of a metal with a share of the trapped electrons at charge 0, with the hole, in eV": {"values": 26, "how_many_of_those_are_of_a_form_that": {"is shallow in r²SCAN, and may ionise in a larger cell": 5, "leaves a lasting rearrangement of the film": 1, "relaxes to another structure in HSE06": 1}, "mean": {"r²SCAN": -0.2, "LAK": -0.22, "HSE06": -0.26}, "standard_deviation": {"r²SCAN": 0.23, "LAK": 0.24, "HSE06": 0.26}, "least": {"r²SCAN": -0.63, "LAK": -0.7, "HSE06": -0.78}, "most": {"r²SCAN": 0.2, "LAK": 0.2, "HSE06": 0.19}, "mean_by_the_atom's_neighbours,_or_for_a_hydroxyl's_H_by_its_O's": {"3 O (10 values)": {"r²SCAN": -0.18, "LAK": -0.19, "HSE06": -0.22}, "4 O (10 values)": {"r²SCAN": -0.18, "LAK": -0.2, "HSE06": -0.24}, "5 O (6 values)": {"r²SCAN": -0.27, "LAK": -0.28}}}, "the In 3d shift of the most changed metal within 4 Å at charge +2, with the hole, in eV": {"values": 15, "how_many_of_those_are_of_a_form_that": {"leaves a lasting rearrangement of the film": 5, "lies over another that a wider search found at its site": 5, "relaxes to another structure in HSE06": 3}, "mean": {"r²SCAN": 0.29, "LAK": 0.28}, "standard_deviation": {"r²SCAN": 0.27, "LAK": 0.27, "HSE06": 0.31}, "least": {"r²SCAN": -0.28, "LAK": -0.26, "HSE06": -0.34}, "most": {"r²SCAN": 0.58, "LAK": 0.6, "HSE06": 0.66}, "mean_by_the_atom's_neighbours,_or_for_a_hydroxyl's_H_by_its_O's": {"4 O (5 values)": {"r²SCAN": 0.38, "LAK": 0.37, "HSE06": 0.45}, "5 O (8 values)": {"r²SCAN": 0.3, "LAK": 0.3, "HSE06": 0.34}}}, "the O 1s shift of the most changed O within 4 Å at charge +2, with the hole, in eV": {"values": 32, "how_many_of_those_are_of_a_form_that": {"leaves a lasting rearrangement of the film": 11, "lies over another that a wider search found at its site": 6, "relaxes to another structure in HSE06": 3}, "mean": {"r²SCAN": 0.36, "LAK": 0.37, "HSE06": 0.39}, "standard_deviation": {"r²SCAN": 0.39, "LAK": 0.4, "HSE06": 0.41}, "least": {"r²SCAN": -0.66, "LAK": -0.65, "HSE06": -0.7}, "most": {"r²SCAN": 1.23, "LAK": 1.25, "HSE06": 1.3}, "mean_by_the_atom's_neighbours,_or_for_a_hydroxyl's_H_by_its_O's": {"In2Zn2 (9 values)": {"r²SCAN": 0.31, "LAK": 0.32}, "In3 (4 values)": {"r²SCAN": 0.18, "LAK": 0.21, "HSE06": 0.23}, "In3Zn (8 values)": {"r²SCAN": 0.48, "LAK": 0.5, "HSE06": 0.53}, "InZn3 (6 values)": {"r²SCAN": 0.61, "LAK": 0.61, "HSE06": 0.63}}}, "the O 1s shift of the most changed O within 4 Å at charge 0, with the hole, in eV": {"values": 25, "how_many_of_those_are_of_a_form_that": {"is shallow in r²SCAN, and may ionise in a larger cell": 6, "leaves a lasting rearrangement of the film": 2, "relaxes to another structure in HSE06": 1}, "mean": {"r²SCAN": -0.03, "LAK": -0.05, "HSE06": -0.05}, "standard_deviation": {"r²SCAN": 0.29, "LAK": 0.29, "HSE06": 0.29}, "most": {"r²SCAN": 0.7, "HSE06": 0.7}, "mean_by_the_atom's_neighbours,_or_for_a_hydroxyl's_H_by_its_O's": {"In2Zn2 (10 values)": {"r²SCAN": -0.02, "LAK": -0.04, "HSE06": -0.04}, "In3Zn (3 values)": {"r²SCAN": 0.05, "LAK": 0.04, "HSE06": 0.03}, "InZn3 (7 values)": {"r²SCAN": 0.15, "LAK": 0.12, "HSE06": 0.12}}}, "the Zn 2p shift of a metal with a share of the trapped electrons at charge 0, with the hole, in eV": {"values": 8, "how_many_of_those_are_of_a_form_that": {"is shallow in r²SCAN, and may ionise in a larger cell": 2, "leaves a lasting rearrangement of the film": 2}, "mean": {"r²SCAN": 0.15, "LAK": 0.09, "HSE06": 0.09}, "standard_deviation": {"r²SCAN": 0.17, "LAK": 0.18, "HSE06": 0.2}, "least": {"r²SCAN": -0.09, "LAK": -0.17, "HSE06": -0.21}, "most": {"LAK": 0.3}}, "the Zn 2p shift of the most changed metal within 4 Å at charge +2, with the hole, in eV": {"values": 17, "how_many_of_those_are_of_a_form_that": {"leaves a lasting rearrangement of the film": 6, "lies over another that a wider search found at its site": 1}, "mean": {"r²SCAN": 0.58, "LAK": 0.59, "HSE06": 0.62}, "standard_deviation": {"HSE06": 0.36}, "least": {"r²SCAN": -0.04, "LAK": -0.06, "HSE06": -0.05}, "mean_by_the_atom's_neighbours,_or_for_a_hydroxyl's_H_by_its_O's": {"3 O (7 values)": {"r²SCAN": 0.81, "LAK": 0.8, "HSE06": 0.87}, "4 O (10 values)": {"r²SCAN": 0.42, "LAK": 0.44, "HSE06": 0.45}}}, "the change from the perfect film in the mean initial-state shift of the O within 4 Å of the defect at charge +2, in eV": {"values": 32, "how_many_of_those_are_of_a_form_that": {"leaves a lasting rearrangement of the film": 11, "lies over another that a wider search found at its site": 6, "relaxes to another structure in HSE06": 3}, "least": {"r²SCAN": -0.25}, "most": {"r²SCAN": 0.42}}, "the change from the perfect film in the mean initial-state shift of the O within 4 Å of the defect at charge 0, in eV": {"values": 25, "how_many_of_those_are_of_a_form_that": {"is shallow in r²SCAN, and may ionise in a larger cell": 6, "leaves a lasting rearrangement of the film": 2, "relaxes to another structure in HSE06": 1}, "mean": {"r²SCAN": 0.03}, "standard_deviation": {"r²SCAN": 0.07}, "most": {"r²SCAN": 0.18}}, "the change from the perfect film in the number of the cell's O with an initial-state shift of over +0.8 eV at charge +2": {"values": 32, "how_many_of_those_are_of_a_form_that": {"leaves a lasting rearrangement of the film": 11, "lies over another that a wider search found at its site": 6, "relaxes to another structure in HSE06": 3}, "mean": {"r²SCAN": 0.19}, "standard_deviation": {"r²SCAN": 0.74}, "least": {"r²SCAN": -1.0}, "most": {"r²SCAN": 3.0}}, "the change from the perfect film in the number of the cell's O with an initial-state shift of over +0.8 eV at charge 0": {"values": 25, "how_many_of_those_are_of_a_form_that": {"is shallow in r²SCAN, and may ionise in a larger cell": 6, "leaves a lasting rearrangement of the film": 2, "relaxes to another structure in HSE06": 1}, "mean": {"r²SCAN": -0.04}, "standard_deviation": {"r²SCAN": 0.45}, "least": {"r²SCAN": -1.0}, "most": {"r²SCAN": 1.0}}}